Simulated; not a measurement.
{"reaction": "Ta(NtBu)(NMe2)3 + SiH4 → Ta(NtBu)H(NMe2)2 + SiH3(NMe2)", "what": "Exchange of NMe2 in (tert-butylimido)tris(dimethylamido)tantalum with SiH4, giving the hydride and SiH3–NMe2, in the gas", "ligands": {"NtBu": "tert-butylimido", "NMe2": "dimethylamido"}, "about": "Each species is calculated as one uncharged molecule in vacuum, in its lowest form found, whatever its form in a real solid, liquid or vapour. Molecules are chosen to fill series, and some have never been made.", "series": ["Exchange of X in Ta(NtBu)X3 with SiH4, giving the hydride and SiH3–X, in the gas", "Exchange of NMe2 in Ta(NtBu)(NMe2)3 with a co-reactant, in the gas"], "method": {"program": "The DFT code, in Gaussian basis sets, with all electrons and scalar relativity (X2C).", "structures": "Shapes, conformers and spins were searched with the learned potential OrbMol-v2. The lowest few of each spin were then relaxed in PBE0-D3(BJ), which also gave the harmonic vibrations. That used x2c-TZVPPall on C and H, and the energies' basis on other atoms.", "energies": "Single points on those structures, each with a search for lower electronic states, in x2c-TZVPPall (quadruple zeta from K on) with added diffuse functions, and with no counterpoise correction. Open shells are unrestricted, and so is a singlet where that lowers it. Each species has the spin that is lowest in ωB97M-V, which is the main method. ωB97M(2) is a double hybrid.", "CCSD(T)": "On restricted Hartree–Fock orbitals, in x2c-TZVPPall, plus MP2's change on going to x2c-QZVPPall with added diffuse functions. Hf to Hg instead have cc-pwCVTZ-PP and cc-pwCVQZ-PP, with core potentials. The valence is correlated, with any shells just under it, and the rest is frozen. It isn't extrapolated to a complete basis.", "thermal_terms": "An ideal gas at 1 bar, of rigid rotors with PBE0-D3(BJ)'s unscaled harmonic vibrations. The entropy of modes under about 100 cm⁻¹ is damped by Grimme's formula. Only one conformer counts, so entropies and free energies of floppy molecules are rough. All the methods share these terms, and the spin–orbit shift.", "charges_and_bond_orders": "Intrinsic charges and spin populations come from the DFT code's own form of intrinsic atomic orbitals, and bond orders are Wiberg–Mayer indices in similar orbitals.", "spin_orbit_coupling": "Its shift is that of self-consistent two-component PBE0, in a triple-zeta basis with spin–orbit core potentials on heavy atoms. A light degenerate radical has its first-order lowering instead, and a free F, Cl or Br atom has its hydride's shift plus that lowering (an atom's from the DFT code's built-in PBE atom)."}, "check_against_measurements": "This reaction counts as unchecked, as the check had too few cases like it. On 30 measured exchange enthalpies (nearly all the mean, per ligand, of replacing all of a centre's halides, methyls or hydrides with HF or water), ωB97M-V is off by a mean of 5 kJ/mol (11%), and passes the marks that were set beforehand.", "check_of_the_search": "Of 139 random reactions that were searched again, with 2.5 times the effort and other random starts, 0 of 263 species and 2 of 32 saddles came out over 4 kJ/mol lower. The largest fall in a barrier was 41 kJ/mol (13%). The reaction enthalpies moved by a mean of 0.1 kJ/mol (0.04%). That leaves out 1 whose repeat hadn't ended.", "products_less_reactants": {"enthalpy_at_298_K_kJ_per_mol": {"ωB97M-V": 45.9, "PBE0-D3(BJ)": 49.7, "r²SCAN-D4": 53.3, "ωB97M(2)": 50.5, "CCSD(T)": 52.2}, "agreement": "The 5 values agree on its sign. They span 7 kJ/mol, or 16% of ωB97M-V's.", "its_parts_kJ_per_mol": {"ωB97M-V electronic energy": 45.8, "spin–orbit shift": -0.3, "PBE0-D3(BJ) zero-point energy": 2.9, "heating to 298 K": -2.6}, "PBE0-D3(BJ)_entropy_at_298_K_J_per_mol_K": 53, "ωB97M-V_Gibbs_energy_at_1_bar_kJ_per_mol": {"298 K": 30, "500 K": 18, "700 K": 6}, "D3(BJ)_dispersion's_part_of_PBE0's_value_kJ_per_mol": 10.9}, "barrier": {"path": "One step, in the reactant's spin, in which one molecule of silane passes a hydrogen to the centre and takes the ligand, through a four-membered ring. No other mechanism was searched, and one may be faster.", "no_result": "In 32 tries the learned potential OrbMol-v2 found no saddle point that joins these reactants and products. That doesn't show that there is none."}, "species": [{"species": "Ta(NtBu)(NMe2)3", "name": "(tert-butylimido)tris(dimethylamido)tantalum", "formula": "C10H27N4Ta", "spin": "singlet", "starts_relaxed": {"by the learned potential": 40, "by DFT, until clearly higher": 2}, "in_PBE0-D3(BJ)": {"bonds_to_the_centre": [{"ligand": "NtBu", "count": 1, "distances_Å": {"Ta–N": 1.77}, "bond_order": 2.04, "relaxed_force_constant_N_per_m": 739, "ligand's_intrinsic_charge_e": -0.42}, {"ligand": "NMe2", "count": 3, "distances_Å": {"Ta–N": 1.995}, "bond_order": 0.92, "relaxed_force_constant_N_per_m": 334, "ligand's_intrinsic_charge_e": -0.32}], "angles_degrees": {"N–Ta–N": [109, 110]}, "centre's_charge_e": {"intrinsic": 1.39, "Bader": 2.56}, "dipole_moment_D": 1.49, "highest_filled_level_eV": -5.67, "orbital_gap_eV": 5.37, "zero_point_energy_kJ_per_mol": 975.5, "entropy_at_298_K_J_per_mol_K": 642, "strongest_harmonic_infrared_bands_[cm⁻¹,km/mol]": [[993, 349], [1296, 214], [1348, 381], [2973, 636], [3010, 238]], "atoms_Å": "Ta 0.000 0.000 0.000; C -1.579 -1.748 -3.206; C -1.456 -2.238 -1.763; C -2.850 -2.506 -1.194; C -0.635 -3.526 -1.729; N -0.805 -1.238 -0.975; H -2.157 -0.823 -3.243; H -2.077 -2.494 -3.831; H -0.589 -1.553 -3.624; H -3.369 -3.270 -1.777; H -3.447 -1.592 -1.213; H -2.776 -2.849 -0.161; H -0.540 -3.887 -0.703; H -1.109 -4.308 -2.328; H 0.366 -3.347 -2.126; C 2.385 -1.965 0.355; N 1.836 -0.636 0.449; C 2.827 0.326 0.871; H 2.770 -2.307 1.326; H 1.623 -2.668 0.024; H 3.221 -2.004 -0.358; H 2.416 1.340 0.899; H 3.684 0.350 0.183; H 3.214 0.099 1.874; C 0.323 2.935 -0.370; N 0.094 1.688 -1.059; C -0.108 1.885 -2.472; H 0.434 2.784 0.709; H -0.515 3.632 -0.508; H 1.234 3.437 -0.728; H -0.289 0.933 -2.967; H -0.968 2.542 -2.666; H 0.770 2.353 -2.939; C -2.407 -0.115 1.968; N -1.057 0.290 1.666; C -0.423 0.926 2.796; H -2.859 -0.601 1.106; H -2.436 -0.818 2.813; H -3.030 0.748 2.242; H 0.616 1.192 2.576; H -0.944 1.848 3.090; H -0.401 0.263 3.672"}}, {"species": "SiH4", "name": "silane", "formula": "H4Si", "smiles": "[SiH4]", "spin": "singlet"}, {"species": "Ta(NtBu)H(NMe2)2", "name": "(tert-butylimido)bis(dimethylamido)hydridotantalum", "formula": "C8H22N3Ta", "spin": "singlet", "starts_relaxed": {"by the learned potential": 32, "by DFT, until clearly higher": 2}, "in_PBE0-D3(BJ)": {"bonds_to_the_centre": [{"ligand": "NtBu", "count": 1, "distances_Å": {"Ta–N": 1.759}, "bond_order": 2.11, "relaxed_force_constant_N_per_m": 762, "ligand's_intrinsic_charge_e": -0.37}, {"ligand": "H", "count": 1, "distances_Å": {"Ta–H": 1.796}, "bond_order": 0.78, "relaxed_force_constant_N_per_m": 180, "ligand's_intrinsic_charge_e": -0.34}, {"ligand": "NMe2", "count": 2, "distances_Å": {"Ta–N": 1.98}, "bond_order": 0.99, "relaxed_force_constant_N_per_m": 340, "ligand's_intrinsic_charge_e": -0.28}], "angles_degrees": {"H–Ta–N": [105, 108], "N–Ta–N": [108, 119]}, "centre's_charge_e": {"intrinsic": 1.27, "Bader": 2.42}, "dipole_moment_D": 2.67, "highest_filled_level_eV": -6.44, "orbital_gap_eV": 6.09, "zero_point_energy_kJ_per_mol": 778.5, "entropy_at_298_K_J_per_mol_K": 573, "strongest_harmonic_infrared_bands_[cm⁻¹,km/mol]": [[989, 162], [1296, 123], [1352, 364], [1796, 230], [2989, 379]], "atoms_Å": "Ta 0.000 0.000 0.000; C 0.147 -3.939 0.396; C -0.304 -3.076 -0.783; C 0.563 -3.377 -2.006; C -1.769 -3.365 -1.107; N -0.163 -1.697 -0.432; H 1.189 -3.730 0.643; H 0.051 -5.001 0.158; H -0.461 -3.725 1.277; H 0.466 -4.424 -2.303; H 1.613 -3.176 -1.787; H 0.262 -2.746 -2.844; H -2.102 -2.736 -1.934; H -1.906 -4.413 -1.386; H -2.400 -3.153 -0.242; H -0.639 0.901 -1.416; C 2.304 1.754 0.587; N 1.927 0.422 0.167; C 3.079 -0.432 0.006; H 1.432 2.412 0.665; H 2.982 2.219 -0.138; H 2.806 1.748 1.564; H 2.768 -1.428 -0.304; H 3.764 -0.030 -0.752; H 3.643 -0.520 0.945; C -2.081 -0.521 2.245; N -1.191 0.370 1.538; C -1.158 1.682 2.145; H -2.085 -1.502 1.773; H -1.775 -0.639 3.293; H -3.107 -0.132 2.245; H -0.512 2.367 1.586; H -2.157 2.135 2.161; H -0.788 1.645 3.179"}}, {"species": "SiH3(NMe2)", "name": "(dimethylamino)silane", "formula": "C2H9NSi", "spin": "singlet", "starts_relaxed": {"by the learned potential": 16, "by DFT, until clearly higher": 1}, "in_PBE0-D3(BJ)": {"bonds_to_the_centre": [{"ligand": "H", "count": 2, "distances_Å": {"Si–H": 1.485}, "bond_order": 0.95, "relaxed_force_constant_N_per_m": 281, "ligand's_intrinsic_charge_e": -0.14}, {"ligand": "H", "count": 1, "distances_Å": {"Si–H": 1.497}, "bond_order": 0.89, "relaxed_force_constant_N_per_m": 265, "ligand's_intrinsic_charge_e": -0.17}, {"ligand": "NMe2", "count": 1, "distances_Å": {"Si–N": 1.717}, "bond_order": 0.89, "relaxed_force_constant_N_per_m": 412, "ligand's_intrinsic_charge_e": -0.34}], "angles_degrees": {"H–Si–H": [107, 111], "H–Si–N": [108, 115]}, "centre's_charge_e": {"intrinsic": 0.79, "Bader": 2.82}, "dipole_moment_D": 0.99, "highest_filled_level_eV": -6.41, "orbital_gap_eV": 6.18, "zero_point_energy_kJ_per_mol": 281.1, "entropy_at_298_K_J_per_mol_K": 327, "strongest_harmonic_infrared_bands_[cm⁻¹,km/mol]": [[968, 325], [2151, 180], [2220, 212], [2979, 172], [3036, 86]], "atoms_Å": "Si 0.000 0.000 0.000; H 1.005 0.355 1.035; H -0.252 1.139 -0.920; H 0.577 -1.113 -0.817; C -2.717 -0.408 0.069; N -1.474 -0.368 0.800; C -1.480 -1.180 1.992; H -3.546 -0.082 0.707; H -2.961 -1.416 -0.300; H -2.676 0.263 -0.791; H -0.539 -1.070 2.533; H -1.625 -2.249 1.778; H -2.289 -0.866 2.663"}}], "run_times": ["search over shapes, conformers and spins, with the learned potential OrbMol-v2, 4 runs (5 to 42 atoms): 10 to 452 s each on 4 vCPUs (AMD EPYC).", "PBE0-D3(BJ) relaxations and vibrations, in the DFT code, 2 runs (34 to 42 atoms): 536 to 636 s each on 16 vCPUs (AMD EPYC).", "single points in four functionals, with PBE0's charges and bond orders, in the DFT code, 2 runs (34 to 42 atoms): 156 to 242 s each on 16 vCPUs (AMD EPYC).", "PBE0-D3(BJ) relaxations and vibrations, in the DFT code, 2 runs (5 to 13 atoms): 10 to 25 s each on 4 vCPUs (AMD EPYC).", "single points in four functionals, with PBE0's charges and bond orders, in the DFT code, 2 runs (5 to 13 atoms): 12 to 33 s each on 4 vCPUs (AMD EPYC).", "PBE0 single points without and with spin–orbit coupling, in the DFT code, 2 runs (34 to 42 atoms): 15 to 31 s each on 16 vCPUs (AMD EPYC).", "CCSD(T) in a triple-zeta basis, and MP2 in a quadruple-zeta one, in the DFT code, 2 runs (34 to 42 atoms): 66 to 184 s each on one H200.", "PBE0 single points without and with spin–orbit coupling, in the DFT code, 2 runs (5 to 13 atoms): 2 to 5 s each on 4 vCPUs (AMD EPYC).", "CCSD(T) in a triple-zeta basis, and MP2 in a quadruple-zeta one, in the DFT code (5 atoms): 5 s on 4 vCPUs (AMD EPYC).", "CCSD(T) in a triple-zeta basis, and MP2 in a quadruple-zeta one, in the DFT code (13 atoms): 14 s on 16 vCPUs (AMD EPYC).", "search for the saddle point, with the learned potential OrbMol-v2 (47 atoms): 3,913 s on 4 vCPUs (AMD EPYC)."]}